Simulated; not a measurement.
{"formula": "Sr3Zn3Si", "space_group": "C2/m", "property": "plasma frequency and Fermi velocity", "method": {"name": "r²SCAN", "program": "The DFT code and BoltzTraP2 26.3.1", "known_error": "In our tests on 28 metals, its plasma frequencies missed the measured ones by 13% in the median and were mostly too high, most of all in the magnets Fe and FeSn, at 1.7 and 2.6 times the measured."}, "notes": ["BoltzTraP2 interpolated the bands from 1093 irreducible k-points. The sums over the Fermi surface are at 300 K, without spin–orbit coupling. The plasma frequency is Drude's, unscreened. All electrons are taken to have one mean free path λ, which isn't calculated. Correlations that make electrons heavier are left out."], "values": {"plasma_frequency_eV": 2.62, "rms_fermi_velocity_1e5_m_per_s": 3.4, "resistivity_times_mean_free_path_1e-16_ohm_m2": 27.0, "lowest_plasma_frequency_eV": 1.8, "highest_plasma_frequency_eV": 3.36, "resistivity_times_mean_free_path_along_best_axis_1e-16_ohm_m2": 17.5, "resistivity_times_mean_free_path_along_worst_axis_1e-16_ohm_m2": 51.9}, "structure": {"cell": {"a": 11.523, "b": 4.434, "c": 15.709, "beta": 108.88}, "sites": [["Sr", "4i", 0.0328, 0, 0.3939], ["Sr", "4i", 0.1035, 0, 0.919], ["Sr", "4i", 0.2578, 0, 0.2405], ["Zn", "4i", 0.3326, 0, 0.4628], ["Zn", "4i", 0.4051, 0, 0.9213], ["Zn", "4i", 0.4413, 0, 0.7619], ["Si", "4i", 0.2618, 0, 0.6103]], "relaxed_in": "r²SCAN", "starting_structure": "a calculated one from the Alexandria database"}, "ground_state": {"method": "r²SCAN", "program": "dft", "energy_above_hull_meV_per_atom": 58, "magnetic_order": "none"}, "notes_on_the_results": {"notes": ["The plasma frequency is 3.36 eV along b, 2.46 at 4° from [101] and 1.80 at 14° from [10−1], with a root mean square of 2.62. On their own k-mesh, these sums have 0.62 states per eV and atom at the Fermi level.", "The resistivity times λ is 17.5 × 10⁻¹⁶ Ω m² along b, 29.0 along [101] and 51.9 at 19° from [10−1], with a harmonic mean of 27.0."]}, "run_times": {"this_property": ["r²SCAN single point with band energies, 7 runs (14 atoms, 120 k-points): from 14 s (bands at 64 k-points) to 69 s (bands at 320 k-points) on 16 vCPUs (AMD EPYC), summing to 5.0 min.", "BoltzTraP2, band interpolation and Boltzmann transport, 4 runs (14 atoms, 7 bands): from 4 s (64 irreducible k-points) to 8 s (1,093 irreducible k-points) on 4 vCPUs (AMD EPYC), summing to 20 s.", "Together these used 81 vCPU-minutes."]}}